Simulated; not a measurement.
{"reaction": "Ir(MeCp)(CO)2 → Ir(CO)2 + MeCp", "what": "Loss of MeCp from dicarbonyl(methylcyclopentadienyl)iridium as a radical, in the gas", "ligands": {"MeCp": "methylcyclopentadienyl", "CO": "carbonyl"}, "about": "Each species is calculated as one uncharged molecule in vacuum, in its lowest form found, whatever its form in a real solid, liquid or vapour. Molecules are chosen to fill series, and some have never been made.", "series": ["Loss of MeCp from M(MeCp)(CO)2 as a radical, in the gas", "Loss of X from Ir(CO)2X as a radical, in the gas"], "method": {"program": "The DFT code, in Gaussian basis sets, with all electrons and scalar relativity (X2C).", "structures": "Shapes, conformers and spins were searched with the learned potential OrbMol-v2. The lowest few of each spin were then relaxed in PBE0-D3(BJ), which also gave the harmonic vibrations. That used x2c-TZVPPall on C and H, and the energies' basis on other atoms.", "energies": "Single points on those structures, each with a search for lower electronic states, in x2c-TZVPPall (quadruple zeta from K on) with added diffuse functions, and with no counterpoise correction. Open shells are unrestricted, and so is a singlet where that lowers it. Each species has the spin that is lowest in ωB97M-V, which is the main method. ωB97M(2) is a double hybrid. Its second-order term can fail badly for a partly filled d shell, above all in the first row.", "CCSD(T)": "On restricted Hartree–Fock orbitals, in x2c-TZVPPall, plus MP2's change on going to x2c-QZVPPall with added diffuse functions. Hf to Hg instead have cc-pwCVTZ-PP and cc-pwCVQZ-PP, with core potentials. The valence is correlated, with any shells just under it, and the rest is frozen. It isn't extrapolated to a complete basis.", "thermal_terms": "An ideal gas at 1 bar, of rigid rotors with PBE0-D3(BJ)'s unscaled harmonic vibrations. The entropy of modes under about 100 cm⁻¹ is damped by Grimme's formula. Only one conformer counts, so entropies and free energies of floppy molecules are rough. All the methods share these terms, and the spin–orbit shift.", "charges_and_bond_orders": "Intrinsic charges and spin populations come from the DFT code's own form of intrinsic atomic orbitals, and bond orders are Wiberg–Mayer indices in similar orbitals.", "spin_orbit_coupling": "Its shift is that of self-consistent two-component PBE0, in a triple-zeta basis with spin–orbit core potentials on heavy atoms. A light degenerate radical has its first-order lowering instead, and a free F, Cl or Br atom has its hydride's shift plus that lowering (an atom's from the DFT code's built-in PBE atom)."}, "check_against_measurements": "This reaction counts as unchecked, as the check had too few cases like it. On 30 measured transition metals' bond enthalpies (nearly all to F, Cl or methyl, and none of them to Zr or Hf), ωB97M-V is off by a mean of 18 kJ/mol (4.8%), and passes the marks that were set beforehand.", "check_of_the_search": "Of 139 random reactions that were searched again, with 2.5 times the effort and other random starts, 0 of 263 species and 2 of 32 saddles came out over 4 kJ/mol lower. The largest fall in a barrier was 41 kJ/mol (13%). The reaction enthalpies moved by a mean of 0.1 kJ/mol (0.04%). That leaves out 1 whose repeat hadn't ended.", "doubts": ["Some of these results are doubtful; see the notes after them."], "products_less_reactants": {"enthalpy_at_298_K_kJ_per_mol": {"ωB97M-V": 378.4, "PBE0-D3(BJ)": 386.8, "r²SCAN-D4": 379.2, "ωB97M(2)": 426.5, "CCSD(T)": 397.5}, "agreement": "The 5 values agree on its sign. They span 48 kJ/mol, or 13% of ωB97M-V's.", "its_parts_kJ_per_mol": {"ωB97M-V electronic energy": 420.6, "spin–orbit shift": -29.4, "PBE0-D3(BJ) zero-point energy": -17.0, "heating to 298 K": 4.2}, "PBE0-D3(BJ)_entropy_at_298_K_J_per_mol_K": 186, "ωB97M-V_Gibbs_energy_at_1_bar_kJ_per_mol": {"298 K": 323, "500 K": 285, "700 K": 248}, "D3(BJ)_dispersion's_part_of_PBE0's_value_kJ_per_mol": 18.3}, "the_broken_bond_in_PBE0-D3(BJ)": {"ligand": "MeCp", "binds": "by 5 of its 5 possible donor atoms", "distances_Å": {"Ir–C": [2.24, 2.258, 2.277, 2.277, 2.279]}, "sum_of_those_bonds'_orders": 1.05, "ligand's_intrinsic_charge_e": -0.35, "ligand's_Bader_charge_e": -0.16, "electronic_energy_to_part_the_unrelaxed_fragments_kJ_per_mol": 505, "their_relaxation_afterwards_kJ_per_mol": {"the rest": -61, "the ligand": -15}}, "ceilings_on_the_rate": {"method": "A rough ceiling, as no path was searched: the equilibrium constant, times the rate at which the two products would rejoin if every collision of hard spheres 5 Å across did so, and at most kT/h. A barrier to rejoining, a change of spin or the need to line up makes the real rate lower, perhaps by powers of ten. It's the forward rate alone, in the high-pressure limit, so a small molecule at a reactor's pressure can be far slower, and a surface far faster. The rates aren't checked against measurements, and an error of 10 kJ/mol changes one 8-fold at 300 °C. The methods share their entropies, whose error can be tenfold too, and isn't in the spread.", "200 °C": {"log10_of_the_rate_per_s": {"ωB97M-V": -22.3, "PBE0-D3(BJ)": -23.3, "r²SCAN-D4": -22.4, "ωB97M(2)": -27.6, "CCSD(T)": -24.4}, "spread_across_methods_in_powers_of_ten": 5.3, "in_ωB97M-V": {"set_by": "the products' parting", "ΔH_kJ_per_mol": 379, "log10_of_the_prefactor_of_exp(−ΔH/RT)_per_s": 19.5}}, "300 °C": {"log10_of_the_rate_per_s": {"ωB97M-V": -15.1, "PBE0-D3(BJ)": -15.8, "r²SCAN-D4": -15.1, "ωB97M(2)": -19.5, "CCSD(T)": -16.8}, "spread_across_methods_in_powers_of_ten": 4.4, "in_ωB97M-V": {"set_by": "the products' parting", "ΔH_kJ_per_mol": 378, "log10_of_the_prefactor_of_exp(−ΔH/RT)_per_s": 19.4}}, "400 °C": {"log10_of_the_rate_per_s": {"ωB97M-V": -10.0, "PBE0-D3(BJ)": -10.6, "r²SCAN-D4": -10.0, "ωB97M(2)": -13.7, "CCSD(T)": -11.5}, "spread_across_methods_in_powers_of_ten": 3.7, "in_ωB97M-V": {"set_by": "the products' parting", "ΔH_kJ_per_mol": 378, "log10_of_the_prefactor_of_exp(−ΔH/RT)_per_s": 19.3}}}, "species": [{"species": "Ir(MeCp)(CO)2", "name": "dicarbonyl(methylcyclopentadienyl)iridium", "formula": "C8H7IrO2", "spin": "singlet", "spins_tried": ["singlet", "triplet"], "starts_relaxed": {"by the learned potential": 30, "by DFT, until clearly higher": 5}, "in_PBE0-D3(BJ)": {"bonds_to_the_centre": [{"ligand": "MeCp", "count": 1, "binds": "by 5 of its 5 possible donor atoms", "distances_Å": {"Ir–C": [2.24, 2.258, 2.277, 2.277, 2.279]}, "sum_of_those_bonds'_orders": 1.05, "ligand's_intrinsic_charge_e": -0.35}, {"ligand": "CO", "count": 2, "distances_Å": {"Ir–C": 1.841}, "bond_order": 1.13, "relaxed_force_constant_N_per_m": 443, "ligand's_intrinsic_charge_e": -0.14}], "angles_degrees": {"C–Ir–C": [88], "C–Ir–MeCp": [136, 137]}, "centre's_charge_e": {"intrinsic": 0.62, "Bader": 0.54}, "dipole_moment_D": 4.17, "highest_filled_level_eV": -5.98, "orbital_gap_eV": 5.23, "zero_point_energy_kJ_per_mol": 340.5, "entropy_at_298_K_J_per_mol_K": 443, "strongest_harmonic_infrared_bands_[cm⁻¹,km/mol]": [[578, 31], [623, 30], [834, 49], [2069, 963], [2133, 946]], "atoms_Å": "Ir 0.000 0.000 0.000; C 0.883 -1.896 0.906; C 1.721 -0.777 1.238; C 3.168 -0.644 0.904; C 0.962 0.103 2.062; C -0.350 -0.432 2.169; C -0.388 -1.687 1.479; H 1.181 -2.743 0.309; H 3.776 -1.136 1.667; H 3.397 -1.107 -0.055; H 3.466 0.403 0.858; H 1.316 1.021 2.500; H -1.169 0.009 2.715; H -1.241 -2.341 1.397; C 0.779 0.472 -1.600; O 1.281 0.762 -2.590; C -1.544 0.817 -0.586; O -2.508 1.327 -0.940"}}, {"species": "Ir(CO)2", "name": "dicarbonyliridium", "formula": "C2IrO2", "spin": "doublet", "⟨S²⟩_in_ωB97M-V": 0.754, "starts_relaxed": {"by the learned potential": 16, "by DFT, until clearly higher": 6}, "in_PBE0-D3(BJ)": {"bonds_to_the_centre": [{"ligand": "CO", "count": 2, "distances_Å": {"Ir–C": 1.907}, "bond_order": 0.9, "relaxed_force_constant_N_per_m": 294, "ligand's_intrinsic_charge_e": -0.01}], "angles_degrees": {"C–Ir–C": [180]}, "centre's_charge_e": {"intrinsic": 0.02, "Bader": 0.24}, "centre's_intrinsic_spin_population": 1.06, "dipole_moment_D": 0.0, "highest_filled_level_eV": -6.59, "orbital_gap_eV": 3.29, "zero_point_energy_kJ_per_mol": 42.4, "entropy_at_298_K_J_per_mol_K": 309, "strongest_harmonic_infrared_bands_[cm⁻¹,km/mol]": [[419, 161], [2113, 2260]], "atoms_Å": "Ir 0.000 0.000 0.000; C -1.595 0.411 0.961; O -2.544 0.655 1.533; C 1.595 -0.411 -0.962; O 2.544 -0.655 -1.534"}}, {"species": "MeCp", "name": "methylcyclopentadienyl radical", "formula": "C6H7", "smiles": "CC1=CC=C[CH]1", "spin": "doublet", "⟨S²⟩_in_ωB97M-V": 0.765}], "notes_on_the_results": {"doubts": ["The reaction energy by ωB97M(2) lies 40 kJ/mol outside the range of ωB97M-V, PBE0-D3(BJ) and r²SCAN-D4. Either side may be wrong, as where one determinant describes a species badly.", "Ir(CO)2 has a degenerate ground state, whose spin–orbit lowering (about 42 kJ/mol to first order) is treated only roughly, and may be missed in part or wholly. Every method shares that error."]}, "run_times": ["search over shapes, conformers and spins, with the learned potential OrbMol-v2, 3 runs (5 to 18 atoms): 24 to 120 s each on 4 vCPUs (AMD EPYC).", "PBE0-D3(BJ) relaxations and vibrations, in the DFT code (18 atoms): 1,108 s on 8 vCPUs (AMD EPYC).", "single points in four functionals, with PBE0's charges and bond orders, in the DFT code (18 atoms): 174 s on 8 vCPUs (AMD EPYC).", "PBE0-D3(BJ) relaxations and vibrations, in the DFT code, 2 runs (5 to 13 atoms): 57 to 2,210 s each on 4 vCPUs (AMD EPYC).", "single points in four functionals, with PBE0's charges and bond orders, in the DFT code, 2 runs (5 to 13 atoms): 67 to 365 s each on 4 vCPUs (AMD EPYC).", "PBE0 single points without and with spin–orbit coupling, in the DFT code (18 atoms): 15 s on 8 vCPUs (AMD EPYC).", "CCSD(T) in a triple-zeta basis, and MP2 in a quadruple-zeta one, in the DFT code (18 atoms): 27 s on one H200.", "PBE0 single points without and with spin–orbit coupling, in the DFT code, 2 runs (5 to 13 atoms): 19 to 34 s each on 4 vCPUs (AMD EPYC).", "CCSD(T) in a triple-zeta basis, and MP2 in a quadruple-zeta one, in the DFT code (5 atoms): 175 s on 8 vCPUs (AMD EPYC).", "CCSD(T) in a triple-zeta basis, and MP2 in a quadruple-zeta one, in the DFT code (13 atoms): 118 s on 16 vCPUs (AMD EPYC).", "PBE0-D3(BJ) single points of the two unrelaxed fragments, in the DFT code (5 atoms): 18 s on 8 vCPUs (AMD EPYC)."]}